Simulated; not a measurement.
{"formula": "Bi3CmS6", "space_group": "P2_1/m", "property": "altermagnetism and spin splitting", "method": {"name": "r²SCAN+rVV10", "program": "dft", "known_error": "Its classing of a given order agreed with a second analysis for all 137 antiferromagnets in our tests, so it is as sure as the calculated order and structure."}, "notes": ["These values belong to the calculated collinear order, which may well not be the real one, and another order would have others.", "The values leave out spin–orbit coupling.", "The remaining notes are on the crystal's structure and ground state.", "Nearly all the compounds of Cm from which the hull is built are copies of like elements' compounds, so a missing competing phase is likelier than usual.", "Without spin–orbit coupling, the gap in r²SCAN+rVV10 of a compound of Pb, Bi or Po can be far wider than the real one, as it is in PbTe and Bi₂Te₃.", "With spin–orbit coupling a gap in r²SCAN+rVV10 is usually too narrow, so it needn't be nearer the real one than the gap without.", "r²SCAN+rVV10 can choose the wrong magnetic order, or give one to a crystal that really has none."], "caution": "The crystal's structure or ground state is in some doubt; see the notes after the results.", "values": {"is_altermagnet": false, "largest_spin_moment_within_a_sphere_μB": 6.74}, "structure": {"cell": {"a": 11.445, "b": 3.971, "c": 11.586, "beta": 105.66}, "sites": [["Bi", "2e", 0.0719, 0.25, 0.1659], ["Bi", "2e", 0.3454, 0.25, 0.9096], ["Bi", "2e", 0.8084, 0.25, 0.5152], ["Cm", "2e", 0.4614, 0.25, 0.313], ["S", "2e", 0.0308, 0.25, 0.3827], ["S", "2e", 0.0874, 0.25, 0.9099], ["S", "2e", 0.3927, 0.25, 0.5391], ["S", "2e", 0.5694, 0.25, 0.8842], ["S", "2e", 0.6938, 0.25, 0.2469], ["S", "2e", 0.7356, 0.25, 0.7135]], "relaxed_in": "r²SCAN+rVV10", "starting_structure": "a guess, made by putting other elements into another crystal's structure, with its cell estimated from like compounds, by learned potentials and a fit to DFT's volumes"}, "ground_state": {"method": "r²SCAN+rVV10", "program": "dft", "energy_above_hull_meV_per_atom": 10, "magnetic_order": "antiferromagnetic"}, "notes_on_the_results": {"notes": ["In the calculated order, spins are opposed in all of the Cm–Cm pairs at 3.97 Å and in half at 4.63 Å. The real crystal's pattern can be another.", "It isn't an altermagnet, since a translation takes one spin's atoms to the other's, which makes the two spins' bands the same at every k-point. None of the orders that were searched is one.", "The remaining notes are on the crystal's structure and ground state.", "The ground state's band edges weren't searched for again with spin–orbit coupling, so its gap with that may be too wide."]}}